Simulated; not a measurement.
{"material": "amorphous Ti₃₅Al₃₄Hf₃₁ oxide", "family": "amorphous high-κ oxides", "design": {"base": "Al", "second": "Ti", "second_percent": 35, "third": "Hf", "third_percent": 31, "fourth": null, "fourth_percent": 0, "nitrogen": 0}, "nominal_atomic_percent": {"Al": 12.01, "Hf": 10.95, "O": 64.66, "Ti": 12.37}, "method": "One cell of this glass, which learned potentials quenched from the melt and DFT then relaxed. One cell's values scatter about the glass's. Springs kept the hot anions from pairing. So fast a quench leaves more disorder than a real glass has, and the composition may really crystallise or unmix. VASP then calculated the cells in r²SCAN+rVV10 at one k-point, without spin. A cell counts as relaxed if no force is over 0.15 eV/Å. A learned potential proposes how the ions follow a strain or a field, and directions in which it slides are pinned. That can leave one cell's modulus a fifth too high. The moduli are Voigt's averages, an upper bound. Neighbours are counted within 1.32 times the cation's usual distance to its three nearest anions, and their means are over the cations. The mean bond length averages each kind of bond's median. The formation energy is from the elements' crystals and molecules, whose runs had their own cutoff and k-meshes, with no correction. The electrons' responses are plain r²SCAN's. The spectrum is of independent electrons on a finer mesh, with the empty bands raised by HSE06's shift. Tauc's line is fitted where α is 30,000 to 200,000 per cm, and no gap is given where it ends well below the cells' lowest transitions. The index is at 633 nm, from ε∞ in a finite field, with that spectrum's dispersion.", "check_against_measurements": {"summary": "Against measurements on dense films and bulk glasses of oxides and oxynitrides, this method's mean error, and its root-mean-square error in a change, were: density 1% low and 5% (45 cases); Young's modulus 18% low and 21% (29 cases); index 1% high and 3% (34 cases); dielectric constant κ 3% low and 37% (76 cases); Tauc gap 13% low and 23% (31 cases, and 1 with no value). Over amorphous materials of all sorts, they were 1% high and 2% for 50 bond lengths, and 1% high and 13% for 53 coordination numbers. No formation energy or thermal conductivity was compared.", "properties": {"density": {"bar": "met", "least_change_taken_as_resolved": "12%"}, "Young's modulus": {"bar": "missed, with an error in a change of 21% (23% among films), against a bar of 11% and 64% for predicting no change", "least_change_taken_as_resolved": "26%"}, "refractive index": {"bar": "missed, with an error in a change of 4.1% among films, against a bar of 3.5% and 19% for predicting no change", "least_change_taken_as_resolved": "7%"}, "dielectric constant κ": {"bar": "missed, with an error in a change of 37% (45% among films), against a bar of 15% and 90% for predicting no change", "least_change_taken_as_resolved": "57%"}, "Tauc gap": {"bar": "missed, with an error in a change of 23%, against a bar of 9% and 39% for predicting no change", "least_change_taken_as_resolved": "26%"}, "mean bond length": {"bar": "missed, with an error in a change of 2.7% among films, against a bar of 2% and 22% for predicting no change", "least_change_taken_as_resolved": "4%"}, "mean coordination number": {"bar": "missed, with an error in a change of 13% (15% among films), against a bar of 10% and 69% for predicting no change", "least_change_taken_as_resolved": "17%"}}}, "atoms_in_the_cell": {"Al": 12, "Hf": 11, "O": 64, "Ti": 12}, "density_g_per_cm3": 5.651, "youngs_modulus_gpa": 148.116, "mean_coordination": 5.429, "mean_bond_length_angstrom": 1.959, "formation_energy_ev_per_atom": -3.403, "static_dielectric_constant": 16.292, "refractive_index": 2.047, "tauc_gap_ev": 4.493, "bulk_modulus_gpa": 110.837, "shear_modulus_gpa": 57.981, "electronic_dielectric_constant": 4.04, "hse06_gap_between_levels_at_gamma_ev": 4.238, "failures": [], "structure_from_the_learned_potential": {"cubic_cell_side_angstrom": 10.447, "positions_angstrom": {"Al": [[6.78, 0.519, 9.117], [5.765, 8.867, 7.472], [8.429, 5.348, 8.494], [0.668, 10.061, 6.896], [3.641, 10.301, 8.436], [1.614, 2.355, 2.639], [7.066, 6.599, 5.942], [5.922, 1.638, 3.874], [4.325, 1.293, 6.067], [3.699, 9.989, 3.29], [2.117, 7.375, 2.748], [4.158, 2.741, 8.856]], "Hf": [[8.955, 7.066, 2.96], [4.257, 1.122, 0.916], [10.407, 3.569, 10.336], [9.214, 1.877, 7.244], [3.29, 4.784, 1.029], [0.305, 9.876, 2.573], [1.33, 6.829, 6.02], [3.549, 4.43, 4.515], [6.504, 4.681, 3.371], [1.721, 2.943, 7.003], [8.792, 8.599, 7.946]], "O": [[2.768, 3.996, 8.446], [9.226, 6.144, 1.129], [7.498, 7.534, 4.486], [8.266, 3.773, 7.79], [5.55, 7.353, 6.544], [1.084, 2.496, 0.986], [10.292, 6.444, 4.617], [7.153, 5.673, 9.623], [4.254, 5.906, 9.861], [5.353, 3.722, 8.036], [0.174, 3.414, 3.421], [4.719, 8.479, 3.86], [3.306, 1.603, 7.741], [6.981, 9.227, 8.78], [1.068, 4.597, 5.955], [4.358, 0.697, 4.413], [3.049, 10.153, 10.223], [10.025, 8.121, 9.509], [4.37, 8.571, 8.811], [0.738, 1.079, 3.645], [4.607, 9.597, 1.687], [1.819, 6.546, 8.014], [9.712, 10.417, 8.021], [1.357, 5.143, 0.495], [5.399, 4.601, 1.495], [5.005, 5.83, 4.171], [0.788, 1.282, 6.367], [6.711, 10.332, 3.815], [3.779, 2.954, 0.12], [5.084, 1.038, 9.37], [1.919, 9.822, 8.07], [8.887, 0.674, 5.375], [0.032, 8.435, 6.566], [3.382, 6.791, 1.67], [0.466, 7.591, 2.092], [9.066, 0.817, 2.466], [0.398, 10.243, 0.627], [7.872, 8.692, 2.03], [8.647, 3.164, 0.693], [9.584, 8.947, 3.888], [3.198, 2.78, 5.617], [7.573, 2.607, 3.452], [1.969, 7.883, 10.394], [7.362, 1.515, 7.82], [7.637, 0.69, 0.13], [2.465, 6.403, 4.197], [4.741, 10.216, 6.978], [2.94, 1.109, 2.359], [6.805, 4.842, 5.703], [2.664, 3.892, 2.77], [9.983, 5.38, 9.255], [2.171, 9.11, 3.148], [5.95, 2.049, 5.776], [8.264, 6.664, 7.292], [3.553, 5.621, 6.321], [0.204, 2.702, 8.495], [5.092, 3.322, 3.833], [9.23, 3.132, 5.568], [5.87, 1.601, 1.953], [8.502, 5.117, 3.617], [2.782, 8.23, 5.893], [5.683, 7.849, 0.537], [7.419, 9.139, 6.449], [6.784, 6.486, 2.237]], "Ti": [[0.161, 6.618, 0.175], [6.199, 8.372, 2.339], [3.858, 8.336, 0.156], [7.958, 9.502, 4.729], [6.023, 6.011, 0.434], [1.126, 9.356, 9.757], [9.997, 4.563, 4.635], [7.793, 1.765, 1.501], [9.39, 1.849, 4.027], [4.171, 7.343, 5.153], [6.636, 3.359, 6.879], [3.349, 5.723, 8.147]]}}, "structure_relaxed_by_dft": {"cubic_cell_side_angstrom": 10.452, "positions_angstrom": {"Al": [[6.786, 0.534, 9.118], [5.775, 8.878, 7.469], [8.43, 5.348, 8.5], [0.669, 10.064, 6.888], [3.64, 10.302, 8.436], [1.623, 2.352, 2.637], [7.077, 6.604, 5.95], [5.923, 1.638, 3.878], [4.323, 1.296, 6.064], [3.696, 10.002, 3.283], [2.12, 7.38, 2.75], [4.168, 2.745, 8.862]], "Hf": [[8.961, 7.059, 2.972], [4.264, 1.119, 0.906], [10.418, 3.58, 10.341], [9.235, 1.878, 7.248], [3.277, 4.777, 1.026], [0.296, 9.868, 2.562], [1.324, 6.826, 6.019], [3.544, 4.434, 4.519], [6.503, 4.681, 3.386], [1.732, 2.951, 7.021], [8.798, 8.605, 7.956]], "O": [[2.788, 4.012, 8.451], [9.2, 6.178, 1.125], [7.497, 7.532, 4.486], [8.277, 3.777, 7.789], [5.559, 7.361, 6.545], [1.09, 2.506, 0.987], [10.284, 6.437, 4.624], [7.147, 5.675, 9.617], [4.245, 5.919, 9.873], [5.378, 3.707, 8.042], [0.177, 3.395, 3.431], [4.727, 8.49, 3.862], [3.301, 1.61, 7.758], [6.986, 9.246, 8.783], [1.071, 4.598, 5.952], [4.36, 0.693, 4.412], [3.057, 10.16, 10.217], [10.038, 8.125, 9.509], [4.378, 8.573, 8.815], [0.742, 1.067, 3.638], [4.601, 9.594, 1.683], [1.799, 6.548, 8.019], [9.727, 10.417, 8.02], [1.341, 5.147, 0.502], [5.376, 4.606, 1.503], [4.992, 5.84, 4.168], [0.797, 1.29, 6.375], [6.729, 10.359, 3.846], [3.78, 2.957, 0.121], [5.091, 1.047, 9.372], [1.926, 9.817, 8.059], [8.919, 0.666, 5.384], [0.029, 8.436, 6.566], [3.383, 6.792, 1.674], [0.468, 7.592, 2.091], [9.074, 0.816, 2.47], [0.405, 10.246, 0.617], [7.864, 8.7, 2.051], [8.658, 3.19, 0.721], [9.59, 8.938, 3.887], [3.206, 2.782, 5.625], [7.577, 2.607, 3.462], [1.973, 7.887, 10.389], [7.378, 1.511, 7.811], [7.647, 0.725, 0.123], [2.455, 6.402, 4.198], [4.741, 10.224, 6.978], [2.945, 1.111, 2.356], [6.807, 4.85, 5.691], [2.662, 3.896, 2.773], [9.98, 5.382, 9.268], [2.173, 9.116, 3.138], [5.951, 2.048, 5.781], [8.27, 6.664, 7.301], [3.549, 5.635, 6.328], [0.215, 2.704, 8.502], [5.091, 3.323, 3.836], [9.219, 3.129, 5.566], [5.873, 1.591, 1.961], [8.513, 5.107, 3.605], [2.777, 8.228, 5.882], [5.68, 7.838, 0.547], [7.423, 9.133, 6.456], [6.786, 6.472, 2.243]], "Ti": [[0.153, 6.632, 0.181], [6.195, 8.357, 2.345], [3.854, 8.326, 0.153], [7.97, 9.504, 4.738], [6.026, 6.0, 0.443], [1.123, 9.366, 9.745], [9.996, 4.56, 4.637], [7.803, 1.781, 1.512], [9.409, 1.845, 4.032], [4.18, 7.348, 5.155], [6.649, 3.355, 6.874], [3.341, 5.748, 8.155]]}}, "run_times": ["melt and quench on the learned potential PET-MAD-S 1.6 (with VASP's single points, to correct its pressure), 6 runs (99 to 102 atoms): 3,635 to 12,279 s each on 4 vCPUs (AMD EPYC, Intel Xeon).", "r²SCAN+rVV10 relaxation in VASP, 6 runs (99 to 102 atoms): 339 to 2,996 s each on 16 vCPUs (AMD EPYC, Intel Xeon).", "r²SCAN response to a field in VASP, 4 runs (99 to 102 atoms): 1,204 to 2,258 s each on 16 vCPUs (AMD EPYC, Intel Xeon).", "r²SCAN+rVV10 force constants in VASP, 4 runs (99 to 102 atoms): 732 to 1,026 s each on 16 vCPUs (AMD EPYC).", "r²SCAN+rVV10 elastic constants in VASP, 6 runs (99 to 102 atoms): 753 to 1,406 s each on 16 vCPUs (AMD EPYC, Intel Xeon).", "HSE06 levels in VASP, 4 runs (99 to 102 atoms): 154 to 388 s each on 16 vCPUs (AMD EPYC, Intel Xeon).", "r²SCAN optical spectrum in VASP, 4 runs (99 to 102 atoms): 521 to 1,048 s each on 16 vCPUs (AMD EPYC, Intel Xeon)."]}